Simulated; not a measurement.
{"material": "amorphous SiO₂/largely crystalline HfO₂ with an oxide layer of 75% Ba and 25% Sc", "family": "dipole layers between amorphous silica and largely crystalline hafnia", "design": {"dopant": "Ba", "codopant": "Sc", "share": 25}, "added_cations_1e14_per_cm2": {"Ba": 5.44, "Sc": 1.81}, "method": "Learned potentials made this structure. NEP89 quenched the two films, and PET-MAD relaxed them, and then, with every mass set to 25 u, melted the middle of the stack at 5000 K, held it at 3200 K for 4.5 ps, cooled it to 1400 K in 9 ps and then to 100 K, and relaxed it. r²SCAN at 500 eV (PAW, Γ point, dipole correction) then relaxed it for up to 12 steps, towards 0.12 eV/Å. Atoms tagged 0 stayed where the potentials put them, and those tagged 2 moved as one body. The undoped stacks' and crystalline oxides' values were calculated beforehand in the DFT code, with the same PAW files. A threshold shift is the vacuum step of a blank, which is the same stack with a layer of HfO₂, less this stack's.", "check_against_measurements": "This method missed its check: for six elements, differences between mean shifts were 0.32 V off, where 0.25 was allowed and predicting no change gives 0.44. That supports a large change's direction, and not its size. The other quantities are unchecked. No measured shift was compared for Ba. Measured with Sc alone, in other stacks: −0.05 V for a whole film of its oxide, with fixed charge taken out (Adachi et al., ECS Transactions 11(4), 157, 2007).", "limits": "There is no silicon channel, gate metal or fixed charge, and the layer was put at the interface by hand. The potentials have no explicit long-range electrostatics. PET-MAD's energies favour large dipoles more than r²SCAN's do, so it probably exaggerates differences between layers. The slab's free faces can set its gap. The melt's height is fixed by an assumed volume for each oxide, which the added thickness mostly repeats.", "note": "This is one small glass. Its step scatters from glass to glass by 0.6 to 1.2 V, depending on the layer, so only the mean of many is a prediction. A state's shares are as the DFT code divides it among the atoms, and another division would give other shares.", "zero_of_the_shifts": "The blank only adds HfO₂ to HfO₂, which should shift nothing, yet its vacuum step lies 0.26 ± 0.05 V from that of the stack with no layer, for an unknown cause. So the zero of these shifts is unsure by about that much, and those from the blank were mostly more negative than the measured ones.", "threshold_shift_of_all_cells_V": {"mean": -1.13, "standard_error": 0.088, "cells": 126, "mean_from_the_stack_with_no_layer": -0.873}, "r2SCAN": {"vacuum_step_hafnia_less_silica_eV": -0.357, "slab_gap_eV": 3.945, "highest_filled_state_shares": {"Si": 0.01, "O": 0.91, "Hf": 0.03, "Ba": 0.04, "Sc": 0.0}, "lowest_empty_state_shares": {"Si": 0.14, "O": 0.59, "Hf": 0.01, "Ba": 0.1, "Sc": 0.16}, "threshold_shift_V": -1.484, "largest_force_left_eV_per_angstrom": 0.041, "dopants": {"Ba": {"effective_coordination_number": 5.27, "oxygen_bond_angstrom": 2.688, "share_of_its_oxygens_on_Si": 0.79, "share_of_its_oxygens_on_Hf": 0.36}, "Sc": {"effective_coordination_number": 5.29, "oxygen_bond_angstrom": 2.1, "share_of_its_oxygens_on_Si": 0.9, "share_of_its_oxygens_on_Hf": 0.1}}, "Si_O_Si_bridges": 37, "oxygens_on_one_Si": 22, "O_O_bonds": 0}, "structure_from_the_learned_potentials": {"cell_angstrom": [10.5, 10.5, 30.0], "elements": "Si O O O O Si Si O O O Si O Si O O Si Si O Si Si O O O O O O O Si O O Si O O O O O O O Si O Si Si O O Si O Si O O O O Si O O O O Si O O O Si O O Si O O Si O O Si Si Si O O O O Hf O O Hf Hf O O O O O Hf O O O O O Hf O O O Hf O O O O O O Hf O O Hf Hf Hf O O O O O Hf O O Hf Hf Hf O O Hf O O Hf O O O O Hf Hf O O Hf O Hf O Hf Hf O Hf Hf O O Ba O Sc O Ba Ba O O Sc O Ba O Ba O Ba O", "tags": "11111010010010001101010101001101001111001001101010010010000111100101101111211121121112111212112221221111212212122111111222222121212211222212222211111111111111111", "positions_angstrom": [[6.203, 3.228, 16.676], [7.107, 1.77, 13.227], [2.368, 0.61, 12.318], [8.225, 9.214, 12.764], [5.405, 5.877, 18.95], [1.683, 9.349, 6.149], [9.404, 6.448, 9.879], [3.358, 4.165, 8.744], [4.925, 0.256, 5.906], [8.528, 6.933, 11.116], [9.61, 0.079, 6.333], [5.833, 0.377, 8.373], [3.282, 1.165, 13.595], [0.012, 7.313, 9.025], [5.95, 8.423, 5.577], [5.747, 9.278, 8.643], [8.024, 1.705, 10.22], [7.206, 4.484, 17.199], [7.364, 8.308, 6.421], [6.013, 2.346, 12.217], [2.105, 6.207, 7.992], [10.103, 5.045, 10.284], [8.967, 1.576, 6.155], [8.656, 10.153, 16.012], [4.511, 8.769, 7.698], [5.575, 8.592, 10.095], [7.072, 8.589, 8.004], [4.584, 9.181, 6.104], [8.57, 0.196, 10.543], [3.73, 10.339, 14.385], [1.116, 0.447, 8.454], [4.524, 1.904, 12.73], [8.209, 4.13, 6.845], [3.106, 8.949, 5.426], [9.454, 2.957, 13.885], [0.702, 3.342, 12.016], [6.442, 1.945, 10.66], [3.248, 9.352, 10.642], [8.014, 2.541, 7.077], [8.266, 6.064, 8.746], [9.336, 10.004, 11.879], [0.682, 6.831, 7.62], [0.907, 7.991, 6.542], [0.285, 6.11, 17.218], [4.146, 8.008, 10.724], [1.533, 2.036, 8.439], [9.568, 8.782, 16.003], [8.243, 2.182, 8.649], [2.068, 5.118, 10.733], [2.145, 10.183, 7.461], [6.48, 2.259, 6.669], [2.617, 0.362, 10.76], [10.131, 0.107, 7.89], [10.202, 5.732, 6.964], [6.888, 1.796, 16.962], [7.892, 6.78, 6.252], [8.597, 5.654, 7.196], [3.987, 2.076, 7.479], [8.492, 9.428, 6.013], [0.466, 6.038, 12.628], [0.656, 4.895, 11.527], [3.801, 6.682, 9.745], [6.152, 3.989, 12.358], [5.31, 1.259, 7.11], [0.48, 10.253, 5.455], [3.404, 1.619, 10.017], [3.064, 2.584, 8.677], [1.203, 0.104, 10.007], [4.339, 7.418, 12.178], [2.675, 5.5, 9.312], [1.885, 6.105, 17.293], [9.907, 2.418, 12.443], [8.574, 8.897, 18.884], [3.696, 0.328, 20.999], [1.942, 9.484, 22.761], [5.592, 0.266, 18.858], [7.282, 10.367, 17.756], [8.465, 5.496, 14.551], [8.941, 9.484, 22.759], [10.478, 9.686, 18.908], [1.956, 7.025, 20.458], [3.692, 9.158, 24.573], [9.242, 0.829, 18.614], [2.314, 7.175, 18.451], [7.195, 5.742, 20.971], [1.938, 1.511, 22.559], [3.992, 4.292, 19.057], [0.206, 8.147, 20.258], [3.577, 5.511, 20.823], [5.441, 4.232, 22.759], [0.121, 0.313, 20.907], [8.942, 4.236, 22.762], [5.302, 7.118, 20.567], [3.649, 8.157, 20.457], [3.691, 1.465, 24.513], [0.19, 6.717, 24.524], [3.693, 0.097, 23.043], [2.478, 2.23, 14.47], [7.192, 6.716, 24.519], [1.943, 4.236, 22.758], [2.115, 4.667, 18.209], [7.276, 0.834, 20.87], [1.766, 0.211, 18.771], [5.329, 1.41, 20.39], [0.194, 3.906, 24.572], [6.887, 8.248, 20.611], [5.441, 8.012, 24.149], [0.19, 0.099, 23.044], [7.151, 4.694, 19.273], [7.19, 3.906, 24.574], [0.564, 2.727, 19.923], [0.191, 9.16, 24.572], [8.939, 1.512, 22.562], [5.83, 3.302, 19.797], [10.477, 4.415, 18.999], [6.067, 3.548, 15.103], [8.693, 3.522, 19.82], [9.084, 1.673, 20.42], [8.663, 7.411, 20.316], [8.941, 8.012, 24.15], [8.943, 6.763, 22.565], [3.693, 6.716, 24.521], [5.441, 2.76, 24.149], [5.439, 1.511, 22.563], [0.191, 1.466, 24.516], [1.978, 1.329, 20.382], [7.19, 9.157, 24.574], [4.726, 3.568, 17.295], [5.439, 6.759, 22.566], [0.44, 5.55, 20.717], [8.942, 2.761, 24.148], [1.94, 8.013, 24.153], [3.46, 2.583, 19.881], [8.776, 5.966, 18.855], [0.192, 5.351, 23.05], [5.442, 9.482, 22.757], [3.692, 5.35, 23.048], [7.192, 1.465, 24.52], [8.907, 5.608, 16.494], [7.192, 5.348, 23.047], [1.94, 6.763, 22.568], [1.942, 2.761, 24.145], [7.193, 0.099, 23.046], [3.691, 3.907, 24.573], [6.094, 9.291, 16.735], [6.408, 10.014, 14.338], [2.705, 6.27, 15.942], [7.614, 3.777, 13.89], [8.862, 2.712, 11.199], [6.278, 5.766, 10.624], [0.026, 1.688, 15.968], [10.468, 8.833, 11.803], [9.832, 3.814, 17.188], [9.418, 7.47, 12.956], [0.328, 9.183, 16.998], [3.705, 4.424, 14.471], [10.255, 8.356, 14.591], [2.131, 8.395, 13.52], [10.09, 0.813, 12.569], [3.765, 9.3, 17.684], [8.609, 7.56, 16.442]]}, "structure_after_r2SCAN": {"cell_angstrom": [10.5, 10.5, 30.0], "elements": "Si O O O O Si Si O O O Si O Si O O Si Si O Si Si O O O O O O O Si O O Si O O O O O O O Si O Si Si O O Si O Si O O O O Si O O O O Si O O O Si O O Si O O Si O O Si Si Si O O O O Hf O O Hf Hf O O O O O Hf O O O O O Hf O O O Hf O O O O O O Hf O O Hf Hf Hf O O O O O Hf O O Hf Hf Hf O O Hf O O Hf O O O O Hf Hf O O Hf O Hf O Hf Hf O Hf Hf O O Ba O Sc O Ba Ba O O Sc O Ba O Ba O Ba O", "tags": "11111010010010001101010101001101001111001001101010010010000111100101101111211121121112111212112221221111212212122111111222222121212211222212222211111111111111111", "positions_angstrom": [[6.239, 3.811, 16.507], [7.128, 1.992, 13.26], [2.399, 0.701, 12.34], [8.234, 9.272, 12.691], [5.452, 6.561, 18.707], [1.683, 9.349, 6.149], [9.406, 6.463, 9.888], [3.358, 4.165, 8.744], [4.925, 0.256, 5.906], [8.531, 6.956, 11.114], [9.61, 0.079, 6.333], [5.833, 0.377, 8.373], [3.304, 1.332, 13.599], [0.012, 7.313, 9.025], [5.95, 8.423, 5.577], [5.747, 9.278, 8.643], [8.042, 1.728, 10.219], [7.235, 5.076, 16.994], [7.364, 8.308, 6.421], [6.034, 2.449, 12.193], [2.105, 6.207, 7.992], [10.118, 5.071, 10.292], [8.967, 1.576, 6.155], [8.644, 10.648, 15.811], [4.511, 8.769, 7.698], [5.559, 8.608, 10.095], [7.072, 8.589, 8.004], [4.584, 9.181, 6.104], [8.63, 0.242, 10.509], [3.736, 10.544, 14.463], [1.116, 0.447, 8.454], [4.565, 1.982, 12.708], [8.209, 4.13, 6.845], [3.106, 8.949, 5.426], [9.461, 3.179, 13.792], [0.731, 3.365, 11.966], [6.466, 1.921, 10.677], [3.257, 9.398, 10.684], [8.014, 2.541, 7.077], [8.266, 6.064, 8.746], [9.381, 10.057, 11.852], [0.682, 6.831, 7.62], [0.907, 7.991, 6.542], [0.325, 6.734, 16.792], [4.123, 8.034, 10.737], [1.533, 2.036, 8.439], [9.546, 9.264, 15.839], [8.243, 2.182, 8.649], [2.087, 5.138, 10.736], [2.145, 10.183, 7.461], [6.48, 2.259, 6.669], [2.621, 0.406, 10.785], [10.131, 0.107, 7.89], [10.202, 5.732, 6.964], [6.938, 2.398, 16.812], [7.892, 6.78, 6.252], [8.597, 5.654, 7.196], [3.987, 2.076, 7.479], [8.492, 9.428, 6.013], [0.498, 6.083, 12.626], [0.676, 4.935, 11.534], [3.774, 6.723, 9.737], [6.154, 4.091, 12.201], [5.31, 1.259, 7.11], [0.48, 10.253, 5.455], [3.415, 1.642, 10.017], [3.064, 2.584, 8.677], [1.22, 0.127, 10.012], [4.339, 7.436, 12.181], [2.675, 5.5, 9.312], [1.904, 6.754, 17.036], [9.909, 2.493, 12.408], [8.634, 9.533, 18.657], [3.72, 1.043, 20.757], [1.979, 10.251, 22.52], [5.594, 0.943, 18.64], [7.299, 10.951, 17.608], [8.518, 5.9, 14.289], [8.977, 10.251, 22.519], [10.516, 10.343, 18.717], [2.009, 7.73, 20.213], [3.729, 9.924, 24.333], [9.265, 1.47, 18.398], [2.251, 7.872, 18.178], [7.242, 6.469, 20.728], [1.975, 2.278, 22.319], [4.031, 4.995, 18.833], [0.246, 8.839, 20.075], [3.614, 6.235, 20.575], [5.478, 4.999, 22.519], [0.163, 1.008, 20.672], [8.979, 5.002, 22.522], [5.348, 7.845, 20.304], [3.683, 8.865, 20.165], [3.728, 2.232, 24.273], [0.227, 7.484, 24.284], [3.73, 0.863, 22.802], [2.535, 2.458, 14.427], [7.228, 7.482, 24.278], [1.979, 5.002, 22.518], [2.142, 5.358, 17.991], [7.305, 1.528, 20.633], [1.753, 0.941, 18.499], [5.354, 2.112, 20.149], [0.231, 4.673, 24.332], [6.939, 8.953, 20.354], [5.478, 8.778, 23.909], [0.227, 0.865, 22.804], [7.188, 5.39, 19.051], [7.227, 4.673, 24.334], [0.579, 3.412, 19.736], [0.227, 9.926, 24.332], [8.976, 2.279, 22.322], [5.86, 4.006, 19.555], [10.498, 5.08, 18.827], [6.108, 4.078, 14.92], [8.711, 4.207, 19.633], [9.113, 2.355, 20.19], [8.714, 8.068, 20.103], [8.977, 8.779, 23.91], [8.979, 7.53, 22.325], [3.73, 7.482, 24.281], [5.478, 3.527, 23.908], [5.476, 2.278, 22.323], [0.228, 2.232, 24.275], [2.016, 2.026, 20.142], [7.226, 9.924, 24.333], [4.741, 4.178, 17.072], [5.476, 7.526, 22.325], [0.47, 6.264, 20.494], [8.978, 3.527, 23.908], [1.977, 8.78, 23.913], [3.487, 3.29, 19.646], [8.856, 6.613, 18.624], [0.228, 6.117, 22.81], [5.479, 10.249, 22.517], [3.729, 6.116, 22.808], [7.229, 2.231, 24.28], [8.94, 6.142, 16.25], [7.229, 6.114, 22.807], [1.977, 7.53, 22.328], [1.978, 3.527, 23.905], [7.229, 0.865, 22.806], [3.728, 4.673, 24.333], [6.126, 9.801, 16.662], [6.443, 10.14, 14.228], [2.796, 6.843, 15.715], [7.65, 4.053, 13.711], [8.864, 2.776, 11.165], [6.266, 5.857, 10.516], [0.052, 2.165, 15.956], [10.5, 8.894, 11.754], [9.883, 4.42, 17.029], [9.412, 7.54, 12.972], [0.298, 9.744, 16.817], [3.682, 4.749, 14.407], [10.259, 8.68, 14.492], [2.154, 8.538, 13.56], [10.07, 0.895, 12.572], [3.731, 10.038, 17.351], [8.511, 8.072, 16.234]]}, "run_times": ["melt and quench of 2 cells with the learned potential PET-MAD, 64 runs (161 atoms): 2,143 to 4,355 s each on 4 vCPUs (AMD EPYC, Intel Xeon).", "r²SCAN relaxation, 127 runs (161 atoms): 105 to 1,159 s each on 16 vCPUs (AMD EPYC, Intel Xeon).", "HSE06 single point, 4 runs (161 atoms): 403 to 1,160 s each on 16 vCPUs (AMD EPYC, Intel Xeon)."]}